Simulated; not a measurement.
{"formula": "Ag3Zn7Ga2", "space_group": "P2/m", "property": "plasma frequency and Fermi velocity", "method": {"name": "r²SCAN", "program": "The DFT code and BoltzTraP2 26.3.1", "known_error": "In our tests on 28 metals, its plasma frequencies missed the measured ones by 13% in the median and were mostly too high, most of all in the magnets Fe and FeSn, at 1.7 and 2.6 times the measured."}, "notes": ["BoltzTraP2 interpolated the bands from 6020 irreducible k-points. The sums over the Fermi surface are at 300 K, without spin–orbit coupling. The plasma frequency is Drude's, unscreened. All electrons are taken to have one mean free path λ, which isn't calculated. Correlations that make electrons heavier are left out."], "structure": {"cell": {"a": 4.489, "b": 2.789, "c": 15.492, "beta": 97.25}, "sites": [["Ag", "1a", 0, 0, 0], ["Ag", "2n", 0.314, 0.5, 0.6171], ["Zn", "1e", 0.5, 0.5, 0], ["Zn", "2m", 0.2304, 0, 0.4584], ["Zn", "2m", 0.4187, 0, 0.1507], ["Zn", "2n", 0.0953, 0.5, 0.8454], ["Ga", "2m", 0.1297, 0, 0.2941]], "relaxed_in": "r²SCAN", "starting_structure": "a calculated one from the Alexandria database"}, "values": {"plasma_frequency_eV": 6.45, "rms_fermi_velocity_1e5_m_per_s": 10.2, "resistivity_times_mean_free_path_1e-16_ohm_m2": 12.9, "lowest_plasma_frequency_eV": 6.15, "highest_plasma_frequency_eV": 6.96, "resistivity_times_mean_free_path_along_best_axis_1e-16_ohm_m2": 10.9, "resistivity_times_mean_free_path_along_worst_axis_1e-16_ohm_m2": 14.8}, "ground_state": {"method": "r²SCAN", "program": "dft", "energy_above_hull_meV_per_atom": 97, "magnetic_order": "none"}, "notes_on_the_results": {"notes": ["The plasma frequency is 6.96 eV along b, 6.21 at 33° from [10−1] and 6.15 at 25° from [101], with a root mean square of 6.45. On their own k-mesh, these sums have 0.24 states per eV and atom at the Fermi level.", "The resistivity times λ is 10.9 × 10⁻¹⁶ Ω m² along b, 13.7 at 4° from a and 14.8 at 4° from the normal to the ab plane, with a harmonic mean of 12.9."]}, "run_times": {"this_property": ["r²SCAN single point with band energies, 21 runs (12 atoms, 224 k-points): from 14 s (bands at 550 k-points) to 65 s (bands at 669 k-points) on 16 vCPUs, summing to 11 min.", "BoltzTraP2, band interpolation and Boltzmann transport, 4 runs (12 atoms): from 14 s (9 bands, 120 irreducible k-points) to 36 s (10 bands, 2,197 irreducible k-points) on 4 vCPUs (AMD EPYC), summing to 80 s.", "BoltzTraP2, band interpolation and Boltzmann transport (12 atoms, 10 bands, 6,020 irreducible k-points): 98 s on 32 vCPUs (AMD EPYC).", "Together these used 3.9 vCPU-hours."]}}